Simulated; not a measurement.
{"series": "Capture at the levels of C_O–H_i in β-Ga₂O₃", "what_changes": "the charge", "about": "These values are gathered from the members' own records, and the series may have further members that aren't given here. A pair of members is compared in the methods that have both. The methods disagree on it if two put it in opposite orders, each by more than any stated margin, and it's otherwise too close to tell if one is within that margin. Signs are counted likewise. A percentage is null where the mean size is within the margin. Agreement between methods doesn't show that they're right.", "quantities": [{"quantity": "the level above the valence band, in eV", "methods_and_checks": ["DFT, in supercells of 120 to 224 sites, with the screened hybrid HSE06, r²SCAN with 1/ε∞ of exact exchange (DD-r²SCAN), the middle-range hybrid HISS and plain r²SCAN. Each has its own band edges and its own curves, along the line between the two charges' minima. A small v is a vacancy. HSE06's levels passed their lab check, missing 55 measured ones, mostly in Si, Ge and GaN, by 0.13 eV on average (10% of the gap), while HISS's and r²SCAN's failed it. HSE06's differences within a host missed by 0.14 eV, nearly their own mean size, its only three in oxides were about 0.4 eV too shallow, and no gate oxide or silicon nitride was checked."], "members": [{"member": "(+2/+1)", "note": "It lies on site 1 of O's 3 kinds (3 Ga at a mean 1.91 Å in the crystal). +2 is never the stable charge. Its own record has further notes. In C_O–H_i(+2), C has left its site.", "HSE06": 1.96, "DD-r²SCAN": 2.77, "HISS": 2.65, "r²SCAN": 1.13}, {"member": "(+1/0)", "note": "It lies on site 1 of O's 3 kinds (3 Ga at a mean 1.91 Å in the crystal). 0 is never the stable charge. Its own record has further notes.", "HSE06": 2.75, "DD-r²SCAN": 3.22, "HISS": 3.35, "r²SCAN": 1.61}, {"member": "(0/-1)", "note": "It lies on site 1 of O's 3 kinds (3 Ga at a mean 1.91 Å in the crystal). 0 is never the stable charge.", "HSE06": 2.45, "DD-r²SCAN": 3.26, "HISS": 3.12, "r²SCAN": 1.7}], "agreement": {"margin": 0.03, "all methods": {"on_each_member's_sign": {"agree": 3, "disagree": 0}}, "DD-r²SCAN against HSE06": {"on_each_member's_sign": {"agree": 3, "disagree": 0}, "mean_difference": 0.697, "mean_absolute_difference_as_percent_of_the_mean_size": 29.2, "mean_absolute_difference_in_changes_between_members_as_percent_of_their_mean_size": 43.0}, "HISS against HSE06": {"on_each_member's_sign": {"agree": 3, "disagree": 0}, "on_each_pair's_order": {"agree": 3, "disagree": 0}, "mean_difference": 0.653, "mean_absolute_difference_as_percent_of_the_mean_size": 27.4, "mean_absolute_difference_in_changes_between_members_as_percent_of_their_mean_size": 11.4}, "r²SCAN against HSE06": {"on_each_member's_sign": {"agree": 3, "disagree": 0}, "mean_difference": -0.907, "mean_absolute_difference_as_percent_of_the_mean_size": 38.0, "mean_absolute_difference_in_changes_between_members_as_percent_of_their_mean_size": 49.4}}}, {"quantity": "the mean of the two charges' relaxation energies, in eV", "methods_and_checks": ["DFT, in supercells of 120 to 224 sites, with the screened hybrid HSE06, r²SCAN with 1/ε∞ of exact exchange (DD-r²SCAN), the middle-range hybrid HISS and plain r²SCAN. Each has its own band edges and its own curves, along the line between the two charges' minima. A small v is a vacancy. These missed their lab check: 20 in HSE06, mostly in GaN, were too large by 0.17 eV on average (53% of their mean), as an offset and not a factor, though changes within a host were good to 28%."], "members": [{"member": "(+2/+1)", "note": "It lies on site 1 of O's 3 kinds (3 Ga at a mean 1.91 Å in the crystal). +2 is never the stable charge. Its own record has further notes. In C_O–H_i(+2), C has left its site.", "HSE06": 1.71, "DD-r²SCAN": 1.88, "HISS": 1.96, "r²SCAN": 1.55}, {"member": "(+1/0)", "note": "It lies on site 1 of O's 3 kinds (3 Ga at a mean 1.91 Å in the crystal). 0 is never the stable charge. Its own record has further notes. HSE06's, DD-r²SCAN's, HISS's and r²SCAN's rest on an extended curve.", "HSE06": 3.08, "DD-r²SCAN": 3.37, "HISS": 3.52}, {"member": "(0/-1)", "note": "It lies on site 1 of O's 3 kinds (3 Ga at a mean 1.91 Å in the crystal). 0 is never the stable charge.", "HSE06": 1.12, "DD-r²SCAN": 1.21, "HISS": 1.26, "r²SCAN": 1.01}]}, {"quantity": "the classical barrier to capturing an electron, in eV, where the level is in the gap and the curves give one under 2.5", "methods_and_checks": ["DFT, in supercells of 120 to 224 sites, with the screened hybrid HSE06, r²SCAN with 1/ε∞ of exact exchange (DD-r²SCAN), the middle-range hybrid HISS and plain r²SCAN. Each has its own band edges and its own curves, along the line between the two charges' minima. A small v is a vacancy. These missed their lab check: half of 16 in HSE06 were 0.12 to 2.3 eV where the measured activation energy is under 0.09, so a high one doesn't show that the real capture is slow."], "members": [{"member": "(+2/+1)", "note": "It lies on site 1 of O's 3 kinds (3 Ga at a mean 1.91 Å in the crystal). +2 is never the stable charge. Its own record has further notes. In C_O–H_i(+2), C has left its site. r²SCAN's rests on an extended curve.", "HSE06": 0.02, "DD-r²SCAN": 0.09, "HISS": 0.06, "r²SCAN": 0.0}, {"member": "(+1/0)", "note": "It lies on site 1 of O's 3 kinds (3 Ga at a mean 1.91 Å in the crystal). 0 is never the stable charge. Its own record has further notes. HSE06's, DD-r²SCAN's and HISS's rest on an extended curve."}, {"member": "(0/-1)", "note": "It lies on site 1 of O's 3 kinds (3 Ga at a mean 1.91 Å in the crystal). 0 is never the stable charge.", "HSE06": 0.08, "r²SCAN": 0.02}]}, {"quantity": "the classical barrier to capturing a hole, in eV, where the level is in the gap and the curves give one under 2.5", "methods_and_checks": ["DFT, in supercells of 120 to 224 sites, with the screened hybrid HSE06, r²SCAN with 1/ε∞ of exact exchange (DD-r²SCAN), the middle-range hybrid HISS and plain r²SCAN. Each has its own band edges and its own curves, along the line between the two charges' minima. A small v is a vacancy. These missed their lab check: half of 16 in HSE06 were 0.12 to 2.3 eV where the measured activation energy is under 0.09, so a high one doesn't show that the real capture is slow."], "members": [{"member": "(+2/+1)", "note": "It lies on site 1 of O's 3 kinds (3 Ga at a mean 1.91 Å in the crystal). +2 is never the stable charge. Its own record has further notes. In C_O–H_i(+2), C has left its site.", "HSE06": 0.09, "r²SCAN": 0.01}, {"member": "(+1/0)", "note": "It lies on site 1 of O's 3 kinds (3 Ga at a mean 1.91 Å in the crystal). 0 is never the stable charge. Its own record has further notes.", "HSE06": 0.02}, {"member": "(0/-1)", "note": "It lies on site 1 of O's 3 kinds (3 Ga at a mean 1.91 Å in the crystal). 0 is never the stable charge. HSE06's, DD-r²SCAN's and HISS's rest on an extended curve."}]}]}